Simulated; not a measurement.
{"formula": "NaYbP2S6", "space_group": "P-1", "property": "relaxed structure and ground state", "method": {"name": "revPBE+D3", "program": "dft", "in_general": "The crystal is relaxed with density functional theory in a plane-wave PAW code, using revPBE+D3, with spin. That is revPBE, a GGA functional, with the D3(BJ) correction for dispersion forces. DFT starts from a learned potential's guess (PET-MAD or PET-OMat) where that lies near the starting structure, and from the starting structure too where the guess goes far. A few collinear magnetic orders are tried wherever a moment survives, and the relaxation keeps the starting symmetry unless such an order lowers it. All this is at 0 K, for perfectly ordered crystals, without zero-point energy, spin–orbit coupling or a Hubbard U.", "caveats": ["The ground state's runs didn't search the filling of the open d or f shell, so a state of lower energy, perhaps with a gap, may have been missed."]}, "notes": ["Yb's 4f electrons are in the valence. Functionals often place such levels poorly, and we haven't tested revPBE+D3 on them."], "structure": {"cell": {"a": 6.681, "b": 6.939, "c": 8.978, "alpha": 88.46, "beta": 87.12, "gamma": 89.37}, "sites": [["Na", "2i", 0.0403, 0.0984, 0.2375], ["Yb", "2i", 0.4797, 0.6201, 0.2457], ["P", "2i", 0.1527, 0.5356, 0.5346], ["P", "2i", 0.4322, 0.8846, 0.9349], ["S", "2i", 0.1355, 0.5269, 0.7598], ["S", "2i", 0.1909, 0.7894, 0.0617], ["S", "2i", 0.2032, 0.7992, 0.4403], ["S", "2i", 0.3348, 0.3258, 0.447], ["S", "2i", 0.3449, 0.3189, 0.0626], ["S", "2i", 0.373, 0.0065, 0.7351]], "relaxed_in": "revPBE+D3", "starting_structure": "a measured one from the Crystallography Open Database", "before_relaxation": {"space_group": "P-1", "cell": {"a": 6.824, "b": 7.037, "c": 9.107, "alpha": 87.17, "beta": 87.62, "gamma": 88.3}, "sites": [["Na", "2i", 0.0317, 0.1023, 0.2323], ["Yb", "2i", 0.4727, 0.6186, 0.2441], ["P", "2i", 0.15, 0.536, 0.5269], ["P", "2i", 0.4341, 0.8913, 0.9355], ["S", "2i", 0.153, 0.5268, 0.7489], ["S", "2i", 0.2023, 0.7959, 0.059], ["S", "2i", 0.2029, 0.7916, 0.4293], ["S", "2i", 0.3329, 0.3335, 0.4425], ["S", "2i", 0.3536, 0.3193, 0.0595], ["S", "2i", 0.3762, 0.0191, 0.7402]]}}, "values": {"volume_Å3_per_atom": 20.78, "density_g_per_cm3": 3.6, "formation_energy_eV_per_atom": -0.881, "band_gap_eV": 0.0, "magnetic_order": "ferromagnetic", "net_spin_moment_μB_per_formula_unit": 0.92, "largest_atomic_spin_moment_μB": 0.53}, "measured": ["Measured at an unlisted temperature: a = 6.824 Å, b = 7.037 Å, c = 9.107 Å, α = 87.17°, β = 87.62° and γ = 88.30° (Goh et al., Journal of Solid State Chemistry 160, 195, 2001; COD 1526108). The relaxed volume is 4.8% smaller. In the measured cell, the relaxed fractional coordinates put every atom within 0.16 Å of its measured place."], "notes_on_the_results": {"notes": ["Relaxed NaYbP₂S₆: space group P-1, 20 atoms in the primitive cell, 20.78 Å³ per atom, 3.60 g/cm³", "Neighbours: Na has 8 S at 2.84 to 3.34 Å [1 more S at 4.00 Å]. Yb has 8 S at 2.75 to 3.11 Å. P1 and P2 have 3 S at 2.02 to 2.04 Å and 1 P at 2.23 Å. S1 and S6 have 1 P at 2.02 Å, 1 Yb at 2.75 to 2.79 Å and 1 Na at 2.84 to 2.86 Å. S2 and S3 have 1 P at 2.02 to 2.03 Å, 1 Yb at 2.78 to 2.83 Å and 2 Na (1 at 2.84 to 2.96 and 1 at 3.24 to 3.34 Å). S4 and S5 have 1 P at 2.04 Å, 2 Yb at 2.84 to 3.11 Å and 1 Na at 2.93 to 3.24 Å. The shortest Yb–P distance is 3.33 Å and Na–P 3.50 Å.", "DFT ends in this structure both from the starting structure and from a learned potential's guess.", "Formation energy: −0.881 eV per atom, from bcc Na (space group Im-3m), fcc Yb (space group Fm-3m), black P (space group Cmce; measured enthalpies usually start from red P or else from white P, which lies higher) and orthorhombic S₈ (space group Fddd).", "Magnetism: undecided, since the lowest states are too close to rank with confidence. One has opposed spins and no net moment, and the results here are for another, which is ferromagnetic, with a net moment of 0.92 μB per formula unit (μ₀M = 0.052 T). The moments within atomic spheres, whose radii are about 0.4 of each atom's shortest bond and so grow with it, are Yb 0.53, S3 0.06 μB.", "This is the lowest state found from 17 collinear starts. On the structure relaxed from parallel spins, rougher runs with fewer k-points give the states these energies in meV per Yb, by the share of Yb–Yb pairs that are opposed: parallel, 0; none at 4.75 Å, none at 4.84 Å, all at 6.68 Å and none at 6.78 Å, +2.2; none at 4.75 Å, none at 4.84 Å, none at 6.68 Å and all at 6.78 Å, +4.4; none at 4.75 Å, all at 4.84 Å, none at 6.68 Å and none at 6.78 Å, +5.5; all at 4.75 Å, none at 4.84 Å, none at 6.68 Å and none at 6.78 Å, +6.3. With the full k-points, and relaxed only where that promised a gain, the best other state lies 2.6 meV per Yb higher. The list leaves out further states, from +5.8 up.", "Band gap (revPBE+D3): none, so it is a metal. The density of states at the Fermi level, averaged over about 0.1 eV, is 0.98 per eV per atom. Its spin polarisation is 76%, in favour of the minority spin. It isn't a half-metal: the majority spin has a gap of 2.66 eV, but the Fermi level lies 0.06 eV below it."]}, "run_times": {"this_calculation": ["revPBE+D3 single point, 2 runs (20 atoms, 24 k-points, spin-polarised): 2.3 to 2.4 min each on 4 vCPUs (Intel Xeon).", "revPBE+D3 single point, 21 runs (light settings): from 14 s (20 atoms, 80 k-points) to 8.4 min (40 atoms, 40 k-points, spin-polarised) on 16 vCPUs, summing to 38 min.", "revPBE+D3 single point, 2 runs (spin-polarised): 8.4 min (20 atoms, 224 k-points) and 10 min (40 atoms, 112 k-points) on 32 vCPUs (Intel Xeon).", "revPBE+D3 relaxation, 2 runs (20 atoms, spin-polarised): 2.4 min (36 k-points, 7 steps) and 5.8 min (90 k-points, 9 steps) on 16 vCPUs.", "revPBE+D3 single point, with its SCF unconverged (40 atoms, 112 k-points, spin-polarised): 7.4 min on 16 vCPUs (Intel Xeon).", "revPBE+D3 single point with band energies, 2 runs (20 atoms, 224 k-points, spin-polarised): 4.6 min (bands at 14 k-points) and 6.2 min (bands at 284 k-points) on 16 vCPUs (Intel Xeon).", "s-dftd3, D3 dispersion energies at several volumes (20 atoms): 1 s on 4 vCPUs (Intel Xeon).", "Together these used 27 vCPU-hours."]}}